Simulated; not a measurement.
{"step": "H2* → 2 H*", "covered_by": "CH3*, 8 in the cell, or 5.1 a nm²", "face": "PtSi(011)", "about": "Part of a network of reactions for the thermal atomic layer deposition of PtSi on itself. The slab was cut from the crystal at rev-vdW-DF2's lattice (a = 5.657, b = 3.626, c = 5.967 Å), and is 8.2 Å thick, with its lowest 50% of atoms held and Si outermost. In rev-vdW-DF2 it had the lowest surface energy of 37 endings of 9 low-index faces that aren't polar, each in its smallest cell, at chemical potentials midway between those of the film's equilibria with its two neighbouring solids. In rev-vdW-DF2's tests of this slab with Cl, CO and an adatom, a finer k-mesh than the energies' moved an energy of adsorption by up to 0.02 eV (1.4%), and more held layers by 0.11 eV (9.7%), where the percentages are of those energies' mean size.", "method": "Plane-wave PAW DFT in our DFT code. rev-vdW-DF2 made the structures and vibrations, from starts that learned potentials proposed, and r²SCAN+rVV10, optB88-vdW and RPBE are single points on those structures. optB88-vdW is close kin to rev-vdW-DF2, so their agreement shows little. RPBE has no dispersion, so it binds large fragments too weakly, to the slab and to each other. A star marks what is adsorbed. Energies are electronic, with no zero-point energy unless they say so. PET-MAD ran with D3 dispersion. The slab is Pt48Si48, with its lowest 48 atoms held, in a cell of 1.58 nm² by 25 Å, with a dipole correction. Its k-mesh is 2×2 shifted for structures and 2×2 shifted for energies, which are extrapolated from a Gaussian smearing of 0.2 eV. Each energy had a search for lower electronic states. rev-vdW-DF2's also tested for a magnet, and the other methods have spin only where it found one. In a bond or a structure the slab's atoms are marked (s) and the layer's (l), and z is from the slab's highest atom under the layer alone. Atoms count as bonded within 1.22 times the sum of their covalent radii plus 0.1 Å, and hollows of different stacking aren't told apart. Wavenumbers are with the slab held still, so by the reduced mass the stretch of a bond to one of its atoms is too low, by up to about half where that atom is much the lighter. The layer is held still too, so the stretch of a heavy atom's bond to one of its light atoms can be several times too low. The layer's copies are spectators, and whatever the equation names is added to them. Every structure has that same count, which stay whole on the slab but are arranged anew, and its energy is taken against the layer alone, as its own search arranged it, which needn't be the lowest way. What is added can squeeze the spectators into the rest of a small cell, which can cost more than on a wide face at this coverage. Only a metal atom that is added, bare or in a complex, may bond to spectators, and not if one of its ligands is their like. Any other bond to one counts as another species, and so as another step. Whether such a layer would form, or last at a process's temperature, isn't tested here. Each reactant and product is at its lowest found, in a cell of its own with the whole layer. But H2* was sought by landing the free molecule, so a lower form may lie behind a barrier. A path may pass through such a form, and the values still count from the given one.", "the_layer_alone_in_rev-vdW-DF2": {"copies_by_their_bonds": {"C to 1 Si": 8}}, "search": "The learned potential PET-MAD began 18 scans and 40 guesses with the bonds half made, tried tops in 64 further arrangements of the spectators, and refined the lowest. A further search put DFT's top on the clean face among the spectators. DFT tried only the lowest few paths, and a lower one may exist. Moves between sites, of the spectators too, are taken to be faster than the step.", "known_errors": ["Against 15 barriers of small molecules on Ru, Rh, Ir and NiAl, derived from measurements (three are those of functionals that match molecular beams, one of them RPBE), the mean absolute error was 0.41 eV (46% of the mean size) in rev-vdW-DF2, 0.50 (55%) in r²SCAN+rVV10, 0.35 (39%) in optB88-vdW and 0.16 (18%) in RPBE. On average rev-vdW-DF2 put the 7 from the gas 0.56 eV (77%) too low, the 5 splittings on the surface 0.29 eV (31%) too low and the 3 recombinations 0.28 eV (22%) too high. In rev-vdW-DF2, 29 differences between them of over 0.2 eV (0.87 on average) were 58% off, and 86% had the right sign. So rev-vdW-DF2 missed our pass mark (0.2 eV and 25%, with differences under 50% off and 85% right in sign). RPBE met it. Trends between faces are barely tested. No measured case had a halogen, a precursor or a large ligand, or was on Mo or a silicide.", "That check is of clean faces. Among spectators only two values were checked, water's binding among O on Ru and CO's barrier to burning among O on Rh (with 0.44 of a layer, against the measured 0.5), and the mean absolute error was 0.18 eV (20% of the mean size) in rev-vdW-DF2, 0.33 (37%) in r²SCAN+rVV10, 0.18 (21%) in optB88-vdW and 0.27 (30%) in RPBE. These are too few for a pass.", "A lower arrangement may exist. A fragment that is no step's reactant has seldom had such a start.", "Of 161 random states and tops on covered faces, a search twice as long from another seed found one lower by over 0.1 eV for 29 (18%), by 1.12 eV at most, and only a higher one for 25. It found one for 1 of the 2 that had none.", "In 14 random cases with no spin in the narrower cells, VASP's r²SCAN+rVV10 gave the saddles' heights over their two ends within 0.008 eV of this program's on average (1.0% of their mean size), and 0.04 eV at worst."], "outcome": "The top is a saddle that was converged on DFT's forces, with a negative curvature along its mode. DFT relaxations from its two sides gave the structures before and after it. Those could stop at 0.05 eV/Å, so either may be a shelf and no true minimum.", "top_above_the_reactants_eV": {"covered": {"rev-vdW-DF2": 0.77, "r²SCAN+rVV10": 0.71, "optB88-vdW": 0.89, "RPBE": 1.04, "range": "0.33 eV, 39% of their mean size (0.18 eV without RPBE)"}, "clean": {"rev-vdW-DF2": 0.43, "r²SCAN+rVV10": 0.31, "optB88-vdW": 0.5, "RPBE": 0.5}}, "top_above_the_free_molecule_eV": {"covered": {"rev-vdW-DF2": 0.72, "r²SCAN+rVV10": 0.68, "optB88-vdW": 0.82, "RPBE": 1.06, "range": "0.38 eV, 46% of their mean size (0.14 eV without RPBE)", "signs": "agree"}, "clean": {"rev-vdW-DF2": 0.37, "r²SCAN+rVV10": 0.26, "optB88-vdW": 0.43, "RPBE": 0.51}}, "top_above_the_products_eV": {"covered": {"rev-vdW-DF2": 0.63, "r²SCAN+rVV10": 0.7, "optB88-vdW": 0.66, "RPBE": 0.59, "range": "0.11 eV, 17% of their mean size (0.07 eV without RPBE)"}, "clean": {"rev-vdW-DF2": 1.66, "r²SCAN+rVV10": 1.9, "optB88-vdW": 1.7, "RPBE": 1.7}}, "reaction_energy_eV": {"covered": {"rev-vdW-DF2": 0.14, "r²SCAN+rVV10": 0.01, "optB88-vdW": 0.23, "RPBE": 0.45, "range": "0.44 eV, 212% of their mean size (0.22 eV without RPBE)", "signs": "too near zero to tell"}, "clean": {"rev-vdW-DF2": -1.23, "r²SCAN+rVV10": -1.59, "optB88-vdW": -1.2, "RPBE": -1.2}}, "rise_of_the_top_from_the_clean_face_eV": {"rev-vdW-DF2": 0.35, "r²SCAN+rVV10": 0.41, "optB88-vdW": 0.39, "RPBE": 0.55, "range": "0.20 eV, 47% of their mean size (0.06 eV without RPBE)", "signs": "agree"}, "rates": {"about": "By transition-state theory, at kT/h over the highest in free energy of the top and the two sides, with no tunnelling, diffusion or count of equivalent paths. Where two fragments meet, a constant is per site, and is to be multiplied by both coverages. The adsorbate's atoms vibrate harmonically on a rigid slab, with imaginary modes and those under 50 cm⁻¹ raised to that, which understates the entropy of what is loosely bound. They leave out the layer's own vibrations and the entropy of its arrangements.", "°C": [200, 300, 400], "forward": {"rev-vdW-DF2_zero_point_change_to_the_top_eV": -0.01, "rev-vdW-DF2_prefactor_over_the_top_at_300_°C_per_s": "2.0e+10", "log10_rate_constant_per_s": {"rev-vdW-DF2": [2.4, 3.6, 4.5], "r²SCAN+rVV10": [3.0, 4.1, 4.9], "optB88-vdW": [1.1, 2.6, 3.6], "RPBE": [-0.5, 1.2, 2.5], "range": [3.5, 2.9, 2.4], "range_without_RPBE": [1.9, 1.5, 1.3]}}, "backward": {"rev-vdW-DF2_zero_point_change_to_the_top_eV": -0.08, "rev-vdW-DF2_prefactor_over_the_top_at_300_°C_per_s": "8.2e+12", "log10_rate_constant_per_s": {"rev-vdW-DF2": [6.9, 8.0, 8.8], "r²SCAN+rVV10": [6.3, 7.5, 8.3], "optB88-vdW": [6.7, 7.8, 8.6], "RPBE": [7.4, 8.4, 9.1], "range": [1.1, 0.9, 0.8], "range_without_RPBE": [0.6, 0.5, 0.5]}}, "from_the_gas": {"about": "Of an ideal gas that is trapped at every collision, and then either leaves or takes this step, on 15 sites a nm². It assumes a free way to where the path begins, which may be a ready hole in the layer, so the real chance may be orders of magnitude lower.", "collisions_per_site_and_s_at_10_Pa": [57000.0, 52000.0, 48000.0], "log10_chance_per_collision_if_the_way_in_is_free": {"rev-vdW-DF2": [-9.4, -8.1, -7.1], "r²SCAN+rVV10": [-8.9, -7.7, -6.8], "optB88-vdW": [-10.5, -9.0, -7.9], "RPBE": [-13.1, -11.1, -9.7], "range": [4.2, 3.4, 2.9], "range_without_RPBE": [1.6, 1.3, 1.1]}}}, "in_rev-vdW-DF2": {"apart": {"H2*": "it lies clear of the slab", "H*": "H to 1 Pt"}, "along_the_path": {"before": {"eV_against_the_top_on_the_structures_mesh": -0.76, "parting_H1–H2_Å": 0.75, "bonded": "it lies clear of the slab"}, "top": {"eV_against_the_top_on_the_structures_mesh": 0.0, "parting_H1–H2_Å": 1.17, "bonded": "H to 1 Pt (×2)"}, "after": {"eV_against_the_top_on_the_structures_mesh": -0.16, "parting_H1–H2_Å": 1.92, "bonded": "H to 2 Pt; H to 1 Pt"}}, "at_the_top": {"bonds_to_the_slab_Å": {"H1–Pt(s)": [1.79], "H2–Pt(s)": [1.7]}, "bader_charge_e": -0.01, "bader_charges_e": {"H1": 0.06, "H2": -0.07}, "work_function_eV": {"the_layer_alone": 4.02, "with_it": 3.98}, "wavenumbers_cm-1": "862i 467 552 665 1288 1758", "to_the_nearest_spectators_Å": ["H2–C(l) 2.92", "H1–C(l) 2.99", "H2–C(l) 3.20"], "structure_Å": "H1 0.00 0.00 0.31; H2 0.57 -0.84 0.88; Pt(s) 1.15 -0.92 -0.71; C(l) 2.90 0.58 1.94; C(l) -2.54 -0.41 1.83; C(l) 2.26 -3.38 1.85"}}, "doubts": ["Some of these results are doubtful; see the notes after them."], "notes_on_the_results": {"doubts": ["In rev-vdW-DF2 1 of 5 starts of H2* on the clean face didn't stay as they were. The lowest of those left the surface or changed its bonds, 0.01 eV above the given state."]}, "run_times": ["a search for a fragment's layers with the learned potential PET-MAD (176 atoms): 6,573 s on 16 vCPUs (AMD EPYC).", "anneals by molecular dynamics, and relaxations with a learned potential, and not DFT (128 atoms): 120 s on one shared H100.", "relaxations with a learned potential, and not DFT (128 atoms): 2 s on one shared H100.", "rev-vdW-DF2 relaxation of a slab in our DFT code, 4 runs (128 atoms): 121 to 345 s each on 16 vCPUs (AMD EPYC).", "rev-vdW-DF2 single point on a slab in our DFT code, with a search for lower electronic states, 3 runs (128 to 130 atoms): 58 to 392 s each on 16 vCPUs (AMD EPYC, Intel Xeon).", "a search for a fragment's poses with the learned potential PET-MAD (98 atoms): 103 s on 16 vCPUs (AMD EPYC).", "a search for a step's saddles with the learned potential PET-MAD, 3 runs (98 to 130 atoms): 1,221 to 2,702 s each on 16 vCPUs (AMD EPYC, Intel Xeon).", "a search for a fragment's poses among spectators with the learned potential PET-MAD (130 atoms): 441 s on 16 vCPUs (Intel Xeon).", "rev-vdW-DF2 search for a saddle and its ends in our DFT code, with the learned potential PET-MAD choosing the steps (130 atoms): 951 s on 16 vCPUs (Intel Xeon).", "r²SCAN+rVV10 single point on a slab in our DFT code, with a search for lower electronic states, 2 runs (128 to 130 atoms): 221 to 241 s each on 16 vCPUs (AMD EPYC, Intel Xeon).", "optB88-vdW single point on a slab in our DFT code, with a search for lower electronic states, 2 runs (128 to 130 atoms): 58 s each on 16 vCPUs (AMD EPYC).", "RPBE single point on a slab in our DFT code, with a search for lower electronic states, 2 runs (128 to 130 atoms): 29 to 40 s each on 16 vCPUs (AMD EPYC).", "rev-vdW-DF2 force constants of an adsorbate by finite differences in our DFT code (130 atoms): 324 s on 16 vCPUs (Intel Xeon)."]}